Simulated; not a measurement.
{"formula": "Y2Ni2Cu3", "space_group": "C2/m", "property": "orbital make-up of the electronic states", "method": {"name": "r²SCAN, with Löwdin's projections of the states", "program": "our DFT code", "known_error": "In our tests on 61 crystals, our DFT code and VASP agreed within 0.05 eV on a centre and 1 point on a share nine times in ten, but another choice of orbitals often changes a share by 10 to 60% of itself, and typically moves a centre by 0.1 eV, or by 0.3 for an early metal's d and 0.7 for a metal's p."}, "notes": ["Our DFT code projects the states on free atoms' orbitals, made orthogonal by Löwdin's method, and our own script averages over energy, so counts and shares are approximate.", "A shell's centre is the mean energy of the middle 80% of its filled states, over all its element's atoms, and its marks are the means around their 10% and 90% points. Its count includes its share of the bonds, so a formally empty shell has one too.", "Energies are from the Fermi level, and states are counted down to −12 eV, or −17 for Y 4d. A shell may have gaps between its marks, so its centre is a mean and needn't be a level. Weight in a distant band can pull a mark far out, and the centre too.", "Densities of states are of both spins, and are converged to about 5%, except beside narrow peaks and in dips. Those at the Fermi level are averaged over about 0.1 eV, so beside a steep edge they take in its tail.", "The rest of the states lies in shells that aren't named, such as most elements' outer s, or in no orbital, as between the atoms. Most metals' empty p shells aren't projected on, so their neighbours' counts and shares take in part of that weight.", "The d shell of Y is wide enough to take in part of the neighbours' states, so its weight in the filled states and at the Fermi level can be too high."], "structure": {"cell": {"a": 9.593, "b": 4.025, "c": 6.31, "beta": 112.48}, "sites": [["Y", "4i", 0.3554, 0, 0.2515], ["Ni", "4i", 0.1134, 0, 0.4301], ["Cu", "2a", 0, 0, 0], ["Cu", "4i", 0.3638, 0, 0.7809]], "relaxed_in": "r²SCAN", "starting_structure": "a calculated one from the Alexandria database"}, "values": {"filled_shells": {"Y 4d": {"electrons_per_atom": 2.3, "centre_eV": -2.47, "lower_mark_eV": -4.8, "upper_mark_eV": -0.4}, "Ni 3d": {"electrons_per_atom": 8.9, "centre_eV": -1.6, "lower_mark_eV": -3.1, "upper_mark_eV": -0.8}, "Cu 3d": {"electrons_per_atom": 9.7, "centre_eV": -3.3, "lower_mark_eV": -4.1, "upper_mark_eV": -2.0}}, "states_at_the_fermi_level_per_eV_per_atom": 0.52, "mean_states_per_eV_per_atom_in_ranges_from_the_fermi_level": {"−1.5 to 0 eV": 1.23, "−0.3 to 0 eV": 0.48, "0 to 0.3 eV": 0.6, "0 to 1.5 eV": 0.64}, "shares_at_the_fermi_level_percent": {"Y 4d": 38, "Ni 3d": 26, "Cu 3d": 8, "the rest": 28}, "states_at_the_fermi_level_per_eV_per_atom_of_its_element": {"Y 4d": 0.69, "Ni 3d": 0.46, "Cu 3d": 0.098}}, "ground_state": {"method": "r²SCAN", "program": "our DFT code", "energy_above_hull_meV_per_atom": 63, "magnetic_order": "none"}, "notes_on_the_results": {"notes": ["Within 1.5 eV of the Fermi level the density of states, per eV and atom and averaged over about 0.1 eV, is highest (2.53) at the lower end of that range. Within 1.5 eV of the Fermi level it is lowest (0.47) at −0.10 eV."]}, "run_times": {"this_property": ["Our DFT code, r²SCAN single point with density of states (7 atoms, 600 k-points, 3,564-point k-mesh for the density of states): 33 s on 16 vCPUs (AMD EPYC)."]}}